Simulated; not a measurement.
{"formula": "Zr3Pt2", "space_group": "P4/mbm", "property": "Bader charges", "method": {"name": "r²SCAN, with Bader's analysis of the density", "program": "our DFT code", "known_error": "In our tests on over 100 crystals, our DFT code's and VASP's mean charges of an element differed by 0.01 e in the median, and by about 0.3 e at most, in perchlorates, where our DFT code's match a calculation with all the electrons."}, "notes": ["Sites are numbered by element in the order of the structure's list, and are given only where an element's atoms differ by 0.05 e or more.", "A Bader charge is not an oxidation state: in a salt it's usually smaller, and in an alloy it also counts how the atoms share the space.", "Our own script averages the atoms' charges, and gives any maximum of the density on a bond between two like atoms of a non-metal or metalloid to those atoms.", "Electrons between the atoms, as in an electride, count as an atom's unless the density has a maximum there.", "The values leave out spin–orbit coupling."], "structure": {"cell": {"a": 7.622, "c": 3.428}, "sites": [["Zr", "2a", 0, 0, 0], ["Zr", "4h", 0.168, 0.668, 0.5], ["Pt", "4g", 0.3693, 0.8693, 0]], "relaxed_in": "r²SCAN", "starting_structure": "a calculated one from the Alexandria database"}, "values": {"mean_charges_e": {"Zr": 1.39, "Pt": -2.09}, "charges_of_unlike_sites_e": {"Zr1": 0.97, "Zr2": 1.6}, "mean_basin_volumes_Å3": {"Zr": 15.9, "Pt": 26.0}}, "ground_state": {"method": "r²SCAN", "program": "our DFT code", "energy_above_hull_meV_per_atom": 55, "magnetic_order": "none"}, "run_times": {"this_property": ["Our DFT code, r²SCAN single point with Bader charges (10 atoms, 450 k-points): 28 s on 4 vCPUs (AMD EPYC)."]}}